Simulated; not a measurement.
{"formula": "C12H12CaN2O8", "space_group": "P2_1/c", "property": "point defect", "of": {"defect": "Cl on O's site", "site": ["O", "4e", 0.2962, 0.5661, 0.5414]}, "method": {"name": "HSE06 supercell at one k-point, with the atoms held where r²SCAN+rVV10 left them after a search in PBEsol, and corrected for its size", "program": "VASP 6.6.1, with our DFT code for the band gap and the permittivities, and pydefect 0.10.1 for the correction"}, "notes": ["Charges from +1 to −1 were calculated, in a supercell of 140 atoms whose images lie 11.2 Å apart. There, at one mean-value k-point, away from Γ, VASP relaxed 13 defect structures with PBEsol, and then, with r²SCAN+rVV10, the best at each charge that the defect held. A relaxation stops, often at its first step in the second functional, once it is predicted to gain under 4 meV more in the first or 8 meV in the second, and that gain is counted. One that runs out of steps may have up to 50 meV left. The size correction (after Kumagai and Oba) uses a static permittivity of 3.4 to 5.4 by axis. Of three sites it is on the one that is lowest at a charge of +1, by 0.74 and 0.92 eV in PBEsol. Its other charges were started only there, and on another site its levels may differ. Of the four sites that O has, only three were calculated.", "Only the nearest neighbours are listed, so longer bonds may be left out.", "The remaining notes are on the crystal's structure and ground state.", "The gap in r²SCAN+rVV10 is typically 20 to 30% too narrow, by our tests."], "caution": "Some of these results are doubtful; see the notes after them.", "structure": {"cell": {"a": 7.77, "b": 9.825, "c": 8.766, "beta": 94.91}, "sites": [["Ca", "2a", 0, 0, 0], ["C", "4e", 0.0897, 0.2065, 0.3138], ["C", "4e", 0.1868, 0.5147, 0.9429], ["C", "4e", 0.1997, 0.1265, 0.4317], ["C", "4e", 0.2775, 0.5825, 0.0618], ["C", "4e", 0.3117, 0.194, 0.5384], ["C", "4e", 0.4025, 0.1232, 0.6541], ["O", "4e", 0.018, 0.1435, 0.2015], ["O", "4e", 0.0753, 0.1681, 0.8372], ["O", "4e", 0.2962, 0.5661, 0.5414], ["O", "4e", 0.4643, 0.5794, 0.2809], ["N", "4e", 0.3818, 0.5131, 0.1665], ["H", "4e", 0.1031, 0.5725, 0.8611], ["H", "4e", 0.2718, 0.6913, 0.0805], ["H", "4e", 0.3266, 0.1968, 0.0331], ["H", "4e", 0.3515, 0.5767, 0.4452], ["H", "4e", 0.38, 0.5162, 0.6113], ["H", "4e", 0.4903, 0.1707, 0.7405]], "relaxed_in": "r²SCAN+rVV10", "starting_structure": "a measured one from the Crystallography Open Database"}, "values": {"host_band_gap_eV": 3.89, "stable_charges": null, "transition_levels": null}, "ground_state": {"method": "r²SCAN+rVV10", "program": "our DFT code", "energy_above_hull_meV_per_atom": 266, "magnetic_order": "none"}, "notes_on_the_results": {"notes": ["VASP then ran HSE06 on two of the defect's structures and on the perfect cell, with the atoms held. Those are the states that were stable in r²SCAN or might become so, and the hybrid hasn't tested any other charge. The valence-band top is the perfect cell's highest level, moved by r²SCAN's step from its k-point to the true top, and the gap of 3.9 eV is HSE06's by our DFT code.", "The study in r²SCAN has these doubts. At a charge of −1, but for the move of the conduction-band bottom to HSE06's, electrons are bound hardly more deeply than in the perfect crystal, if at all, and may lie on the host. So that charge isn't counted. Whether a charge more negative than 0 is stable isn't known, since that turns on an energy that this method can't give. The hybrid ran only on its structures, so a level beside a charge of −1 isn't settled here either.", "A charge of −1 isn't counted, since its last carriers are probably the band's own, which only so small a cell holds near the defect.", "As the Fermi level rises through the gap, the defect's charge seems to go from +1 to −1. (+1/−1) isn't settled: at a charge of 0, the search for a trapped electron found only one that has at most a quarter of its orbital on any one atom, and whose depth this method can't give. Such a carrier can still be a small polaron that one atom shares with its neighbours. By r²SCAN or r²SCAN+rVV10, with the self-interaction taken out, most that we examined had over two thirds of their orbital on seven atoms. The charge of −1 may not be stable at all, since the state at a charge of 0 may lie lower.", "Counting from the valence-band top, the study from r²SCAN+rVV10's energies, in the same gap, has (+1/−1) unsettled at 3.57 eV. Not all of that study's levels are settled.", "At a charge of +1, it has 2 H at 1.86 to 1.89 Å, where O had 2 H at 0.99 Å, and 2 H atoms have moved 0.8 to 1.0 Å away from the defect's site. At a charge of −1, it has 2 H at 1.91 to 1.96 Å, where O had 2 H at 0.99 Å, and lies 0.3 Å off the site, and one H atom has moved 1.2 Å away from the defect's site.", "At a charge of −1 a carrier has a wide orbital, which in so small a cell gains up to 0.10 eV too much by exchange with itself, so it may be bound that much less.", "At a charge of −1 the extra electrons spread widely from each of the search's usual starting structures that settled in PBEsol, whose conduction band lies too low. So four distorted starting structures were relaxed again at a k-point where that band lies 0.06 eV higher. None gave a settled structure with those electrons localised in the gap. A DX centre isn't ruled out.", "These further numbers aren't settled. By HSE06's own states, at +1 and −1, (+1/−1) lies 0.45 eV below the conduction-band bottom. The energy of an electron in a wide orbital depends on the cell. At its one k-point, the perfect crystal's lowest empty level lies 0.01 eV above the conduction-band bottom, and the electron gains up to 0.10 eV by exchange with itself.", "HSE06 often makes so wide a gap too narrow, by a few tenths of an eV or, in the widest, by over 2 eV, so levels may lie further from one edge or both than is given, and one just inside the true gap may be missed."], "on_the_method": {"known_error": "Twenty donors' levels were 0.13 eV from measured ones on average, but the eight deeper than 0.1 eV were 0.3 off and the worst 1.2."}}, "run_times": {"this_property": ["Our DFT code, r²SCAN single point, 2 runs (70 atoms): 8 s (16 k-points) and 21 s (60 k-points) on 16 vCPUs (AMD EPYC).", "Our DFT code, r²SCAN single point with band energies, 4 runs (70 atoms): from 15 s (16 k-points, bands at 26 k-points) to 30 s (16 k-points, bands at 69 k-points) on 16 vCPUs, summing to 82 s.", "Our DFT code, HSE06 single point with band energies (70 atoms, 8 k-points, bands at 3 k-points): 2.9 min on 32 vCPUs (Intel Xeon).", "Our DFT code, r²SCAN DFPT Γ-point phonons, permittivity and Born charges with their ground state (70 atoms, 16 k-points, further k-points of its own for the field's response): 5.0 min on 16 vCPUs (Intel Xeon).", "pydefect, finite-size charge corrections, 25 runs: 2 to 6 s each on 4 vCPUs, summing to 85 s.", "Its runs, timed or not, include those on the perfect crystal, and the semilocal search for the defect's structures."]}}